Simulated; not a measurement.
{"step": "CH2CH(CH2)O* → CH2CHCH2* + O*", "face": "Mo(110)", "about": "Part of a network of reactions for the thermal atomic layer deposition of Mo on itself. The slab was cut from the crystal at rev-vdW-DF2's lattice (a = 3.149 Å), and is 6.7 Å thick, with its lowest 50% of atoms held. In rev-vdW-DF2's tests of this slab with Cl, CO and an adatom, a finer k-mesh than the energies' moved an energy of adsorption by up to 0.03 eV (1.5%), a wider cell (where the site was the same) by 0.02 eV (0.8%), and more held layers by 0.02 eV (0.9%), where the percentages are of those energies' mean size. ", "method": "Plane-wave PAW DFT in our DFT code. rev-vdW-DF2 made the structures and vibrations, from starts that learned potentials proposed, and r²SCAN+rVV10, optB88-vdW and RPBE are single points on those structures. optB88-vdW is close kin to rev-vdW-DF2, so their agreement shows little, and RPBE has no dispersion, so it binds large fragments too weakly. A star marks what is adsorbed. Each fragment is alone in its cell on a clean face, where a film that grows is crowded and rough. Energies are electronic, with no zero-point energy unless they say so. The slab is Mo64, with its lowest 32 atoms held, in a cell of 1.12 nm² by 22.5 Å, with a dipole correction. Its k-mesh is 2×2 shifted for structures and 3×3 for energies, which are extrapolated from a Gaussian smearing of 0.2 eV. Each energy had a search for lower electronic states. rev-vdW-DF2's also tested for a magnet, and the other methods have spin only where it found one. Wavenumbers are with the slab held still, so by the reduced mass the stretch of a bond to one of its atoms is too low, by up to about half where that atom is much the lighter. Reactants and products are each at their lowest found, and apart, from runs that aren't among those timed here. Atoms count as bonded within 1.22 times the sum of their covalent radii plus 0.1 Å, and hollows of different stacking aren't told apart.", "search": "The learned potential PET-MAD began 18 scans and 40 guesses with the bonds half made, and refined the lowest, which it also tried at 24 other places. Another learned potential climbed from 32 copies of the lowest tops. DFT tried 3 of the lowest paths, and a lower one may exist. Moves between sites and conformers are taken to be faster than the step. One calculator jumped between all these structures, which is the likely cause of any warning on its trajectory's energy.", "known_errors": ["Against 15 barriers of small molecules on Ru, Rh, Ir and NiAl, derived from measurements (three are those of functionals that match molecular beams, one of them RPBE), the mean absolute error was 0.41 eV (46% of the mean size) in rev-vdW-DF2, 0.50 (55%) in r²SCAN+rVV10, 0.35 (39%) in optB88-vdW and 0.16 (18%) in RPBE. On average rev-vdW-DF2 put the 7 from the gas 0.56 eV (77%) too low, the 5 splittings on the surface 0.29 eV (31%) too low and the 3 recombinations 0.28 eV (22%) too high. In rev-vdW-DF2, 29 differences between them of over 0.2 eV (0.87 on average) were 58% off, and 86% had the right sign. So rev-vdW-DF2 missed our pass mark (0.2 eV and 25%, with differences under 50% off and 85% right in sign). RPBE met it. Trends between faces are barely tested. No measured case had a halogen, a precursor or a large ligand, or was on Mo or a silicide.", "A random 162 steps were searched again on PET-MAD alone, about three times as hard and from another seed. In rev-vdW-DF2 its top was over 0.1 eV lower (about 14% of a typical barrier) in 24, and that much higher in 11. Only 10 of the lower ones were converged saddles that lead to the products, and those were at most 0.5 eV lower.", "As a test of the program alone, VASP made r²SCAN+rVV10 single points on the same structures for 1099 steps of smaller fragments without spin. Its barriers differed from our DFT code's by a mean 0.004 eV (0.6% of their mean size), and by at most 0.03."], "outcome": "The top is a saddle that was converged on DFT's forces, with a negative curvature along its mode. DFT relaxations from its two sides gave the structures before and after it. Those could stop at 0.05 eV/Å, so either may be a shelf and no true minimum.", "top_above_the_reactants_eV": {"rev-vdW-DF2": 0.08, "r²SCAN+rVV10": 0.11, "optB88-vdW": 0.08, "RPBE": 0.09, "range": "0.03 eV, of values near zero (0.03 eV without RPBE)"}, "reaction_energy_eV": {"rev-vdW-DF2": -1.93, "r²SCAN+rVV10": -2.0, "optB88-vdW": -1.9, "RPBE": -1.95, "range": "0.10 eV, 5% of their mean size (0.10 eV without RPBE)", "signs": "agree"}, "rates": {"about": "By transition-state theory, at kT/h over the highest in free energy of the top and the two sides, with no tunnelling, diffusion or count of equivalent paths. Where two fragments meet, a constant is per site, and is to be multiplied by both coverages. The adsorbate's atoms vibrate harmonically on a rigid slab, with imaginary modes and those under 50 cm⁻¹ raised to that, which understates the entropy of what is loosely bound.", "°C": [200, 300, 400], "forward": {"rev-vdW-DF2_zero_point_change_to_the_top_eV": -0.04, "rev-vdW-DF2_prefactor_over_the_top_at_300_°C_per_s": "8.6e+12", "log10_rate_constant_per_s": {"rev-vdW-DF2": [12.5, 12.6, 12.7], "r²SCAN+rVV10": [12.2, 12.4, 12.5], "optB88-vdW": [12.5, 12.6, 12.7], "RPBE": [12.4, 12.5, 12.6], "range": [0.3, 0.2, 0.2], "range_without_RPBE": [0.3, 0.2, 0.2]}}, "backward": {"rev-vdW-DF2_zero_point_change_to_the_top_eV": 0.02, "rev-vdW-DF2_prefactor_over_the_top_at_300_°C_per_s": "8.8e+12", "log10_rate_constant_per_s": {"rev-vdW-DF2": [-8.7, -4.9, -2.2], "r²SCAN+rVV10": [-9.7, -5.7, -2.9], "optB88-vdW": [-8.3, -4.6, -2.0], "RPBE": [-9.0, -5.1, -2.4], "range": [1.4, 1.1, 0.9], "range_without_RPBE": [1.4, 1.1, 0.9]}}}, "in_rev-vdW-DF2": {"apart": {"CH2CH(CH2)O*": "C to 2 Mo (×2); C to 1 Mo; O to 3 Mo", "CH2CHCH2*": "C to 2 Mo; H to 1 Mo (×2); C to 1 Mo; C to 3 Mo", "O*": "O to 3 Mo"}, "along_the_path": {"before": {"eV_against_the_top_on_the_structures_mesh": -0.08, "parting_C4–O9_Å": 1.5, "bonded": "C to 2 Mo (×2); C to 1 Mo; O to 3 Mo"}, "top": {"eV_against_the_top_on_the_structures_mesh": 0.0, "parting_C4–O9_Å": 1.73, "bonded": "C to 2 Mo (×2); C to 1 Mo; O to 3 Mo"}, "after": {"eV_against_the_top_on_the_structures_mesh": -1.78, "parting_C4–O9_Å": 2.73, "bonded": "C to 2 Mo; H to 1 Mo (×2); C to 1 Mo; C to 3 Mo; O to 3 Mo"}}, "at_the_top": {"bonds_to_the_slab_Å": {"C1–Mo(s)": [2.27, 2.52], "C4–Mo(s)": [2.35], "C6–Mo(s)": [2.35, 2.48], "O9–Mo(s)": [2.09, 2.15, 2.22]}, "own_bonds_Å": {"C1–H2": 1.11, "C1–H3": 1.12, "C1–C4": 1.51, "C4–H5": 1.1, "C4–C6": 1.5, "C6–H7": 1.11, "C6–H8": 1.1, "C4–O9": 1.73}, "bader_charge_e": -1.49, "bader_charges_e": {"C1": -0.4, "H2": 0.02, "H3": -0.01, "C4": 0.17, "H5": 0.07, "C6": -0.37, "H7": 0.02, "H8": 0.02, "O9": -1.02}, "work_function_eV": {"clean": 4.84, "with_it": 4.22}, "d_band_centre_of_the_bonded_atoms_when_clean_eV": -0.21, "largest_move_of_a_slab_atom_Å": 0.12, "wavenumbers_cm-1": "426i 163 177 209 317 345 368 432 439 565 611 636 882 924 953 985 1038 1127 1136 1233 1292 1345 2717 2834 2892 2956 2961", "structure_Å": "C1 0.00 0.00 1.89; H2 -0.15 -1.01 2.33; H3 1.02 0.35 2.20; C4 -1.07 0.95 2.37; H5 -0.89 1.51 3.31; C6 -2.44 0.45 2.06; H7 -3.23 1.11 2.47; H8 -2.56 -0.57 2.45; O9 -0.86 2.33 1.36; Mo(s) -1.20 0.56 0.06; Mo(s) 1.62 0.51 0.03; Mo(s) -3.90 0.65 0.06; Mo(s) -2.17 3.25 0.01; Mo(s) 0.66 3.13 0.07"}}, "run_times": ["a search for a fragment's poses with the learned potential PET-MAD (73 atoms): 366 s on 16 vCPUs (AMD EPYC).", "a search for a step's saddles with the learned potential PET-MAD (73 atoms): 473 s on 16 vCPUs (AMD EPYC).", "rev-vdW-DF2 search for a saddle and its ends in our DFT code, with the learned potential PET-MAD choosing the steps (73 atoms): 992 s on 16 vCPUs (AMD EPYC).", "rev-vdW-DF2 relaxation of a slab in our DFT code (64 atoms): 29 s on 16 vCPUs (AMD EPYC).", "rev-vdW-DF2 single point on a slab in our DFT code, with a search for lower electronic states, 3 runs (64 to 73 atoms): 19 to 366 s each on 16 vCPUs (AMD EPYC).", "r²SCAN+rVV10 single point on a slab in our DFT code, with a search for lower electronic states, 2 runs (64 to 73 atoms): 123 to 221 s each on 16 vCPUs (AMD EPYC, Intel Xeon).", "optB88-vdW single point on a slab in our DFT code, with a search for lower electronic states, 2 runs (64 to 73 atoms): 37 to 78 s each on 16 vCPUs (AMD EPYC).", "RPBE single point on a slab in our DFT code, with a search for lower electronic states, 2 runs (64 to 73 atoms): 32 to 47 s each on 16 vCPUs (AMD EPYC, Intel Xeon).", "searches for saddles and their ends with a learned potential, and not DFT (73 atoms): 13 s on one shared H100.", "rev-vdW-DF2 force constants of an adsorbate by finite differences in our DFT code, 2 runs (73 atoms): 553 s each on 16 vCPUs (AMD EPYC)."]}